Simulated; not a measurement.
{"formula": "NaCe2TaO6", "space_group": "P2_1/c", "property": "effective masses", "method": {"name": "r²SCAN+U without spin–orbit coupling or phonons, as the bare bands' conductivity masses, averaged over each edge's carriers at 300 K", "program": "The DFT code and BoltzTraP2 26.3.1"}, "notes": ["A carrier's mass is the harmonic mean over directions.", "The distance to the next band is the least at one k-point, among the states within 0.1 eV of the edge.", "A density-of-states mass is that of one band with both spins which would hold as many carriers.", "Spin–orbit coupling on its heavy atoms can change the masses markedly.", "The moments are held in their order, which a real crystal may have lost at 300 K. Another order, even of nearly the same energy, can halve or double a heavy mass.", "Values are capped at 50 mₑ. A heavier mass is only rough, and the interpolation's noise can make it far too light.", "These masses can depend strongly on the U, and with the same U two codes differed by a quarter in one of our tests. Real carriers in such a crystal may hop as small polarons, which are left out.", "The remaining notes are on the crystal's structure and ground state.", "In our tests on UO₂, CeO₂ and CeF₃, the gap in r²SCAN+U was about 1 to 3 eV too narrow (against the measured gaps in Chen and Kaltsoyannis, J. Phys. Chem. C 126, 11426, 2022; Lukens et al., Chemical Science, 2023; and Itoh et al., Journal of Luminescence, 2009).", "r²SCAN+U can choose the wrong magnetic order, or give one to a crystal that really has none."], "caution": "Some of these results are doubtful; see the notes after them.", "values": {"electron_mass_mₑ": 4.1, "electron_masses_by_direction_mₑ": {"at 20° from the normal to the bc plane": 2.8, "along b": 3.0, "along [10−1]": 26}, "electron_density_of_states_mass_mₑ": 2.9, "effective_density_of_conduction_states_at_300_K_per_cm3": 1.2e+20, "conduction_bottom_at": "Γ", "distance_to_the_next_conduction_band_of_its_spin_eV": 0.1, "distance_to_the_conduction_bottom_of_the_other_spin_eV": 0.37, "hole_mass_mₑ": "over 50", "hole_masses_by_direction_mₑ": {"at 7° from c": 48, "along b": "over 50", "at 7° from the normal to the bc plane": "over 50"}, "hole_density_of_states_mass_mₑ": 24, "effective_density_of_valence_states_at_300_K_per_cm3": 3e+21, "valence_top_at": "Γ", "distance_to_the_next_valence_band_of_its_spin_eV": 0.0, "distance_to_the_valence_top_of_the_other_spin_eV": 2.7}, "structure": {"cell": {"a": 5.651, "b": 5.957, "c": 9.83, "beta": 124.1}, "sites": [["Na", "2a", 0, 0, 0], ["Ce", "4e", 0.2277, 0.0572, 0.7443], ["Ta", "2d", 0.5, 0, 0.5], ["O", "4e", 0.1591, 0.1732, 0.448], ["O", "4e", 0.2614, 0.7213, 0.427], ["O", "4e", 0.3947, 0.0568, 0.2727]], "relaxed_in": "r²SCAN+U (U = 1 eV on Ce)", "starting_structure": "a calculated one from the Open Quantum Materials Database"}, "ground_state": {"method": "r²SCAN+U", "program": "dft", "energy_above_hull_meV_per_atom": 13, "magnetic_order": "ferromagnetic", "kind_of_order_is_decided_in_this_method": false}, "notes_on_the_results": {"notes": ["Holes, whose edge lies at Γ: 48.0 mₑ at 7° from c, 92 along b and 240 at 7° from the normal to the bc plane, with a harmonic mean of 84. Their density-of-states mass, that of one band with both spins which would hold as many carriers as all their valleys do, is 24.0 mₑ. At the edge's own wavevector, the next band of its spin lies 0.04 eV lower. Among the states within 0.1 eV of the edge, that vertical distance falls to zero. The other spin's edge lies about 2.70 eV lower.", "The gap of these bands, 1.52 eV, is well under HSE06's, 3.53, so their edges may be other states than the real ones, or have other shapes.", "The conduction band may be cerium's 4f, which r²SCAN misplaces.", "The remaining notes are on the crystal's structure and ground state.", "The magnetic order is undecided, since the lowest states are too close to rank with confidence.", "The gap depends on the order: in r²SCAN+U and on the same k-points, another state, with opposed spins and no net moment, has a gap that is 0.14 eV wider."], "on_the_method": {"known_error": "We have no test on magnets or on bands as narrow as its electrons' and holes', whose masses depend strongly on the functional and the U, and whose real carriers often hop as small polarons."}}, "run_times": {"this_property": ["r²SCAN+U single point with band energies, 6 runs (20 atoms, 150 k-points, spin-polarised): from 68 s (bands at 5 k-points) to 3.6 min (bands at 320 k-points) on 16 vCPUs, summing to 13 min.", "BoltzTraP2, band interpolation and Boltzmann transport (20 atoms, 14 bands, 414 irreducible k-points): 37 s on 4 vCPUs (AMD EPYC).", "Together these used 3.6 vCPU-hours."]}}